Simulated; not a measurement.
{"formula": "NaAg2Cd4", "space_group": "I4/mmm", "property": "optical response and colour of a metal", "method": {"name": "r²SCAN", "program": "dft", "known_error": "In our tests on 21 metals, its reflectance near 633 nm missed the measured one by 4 percentage points in the median, but by 19 to 28 in copper, TiN and AuAl₂, and in an earlier test by 38 in VN."}, "notes": ["The spectrum is that of independent particles, without local fields or spin–orbit coupling. The free electrons' damping isn't calculated, but taken as 0.1 eV. The transitions between bands are smeared by 0.1 eV, and their lifetimes, which would smooth peaks and dips, are left out.", "A reflectance is a flat surface's at normal incidence, and the colour is that of its mirror reflection in daylight. They and ε are means over polarisations. The film is free-standing and has that mean ε, and the sunlight is AM1.5G. The sphere is far smaller than the wavelength, and a value for a range is a mean over photon energy.", "r²SCAN puts the filled d bands of Ag too high, so any transitions from them begin too low, in a true metal by some tenths of an eV.", "The lowest plasmon is taken as the first energy at which ε₁ rises through zero with an ε₂ under 2, or under 5 if that zero is sharp. The strongest peak of energy loss can lie far higher."], "structure": {"cell": {"a": 7.261, "c": 5.631}, "sites": [["Na", "2a", 0, 0, 0], ["Ag", "4d", 0, 0.5, 0.25], ["Cd", "8h", 0.3007, 0.3007, 0]], "relaxed_in": "r²SCAN", "starting_structure": "a calculated one from the Alexandria database"}, "values": {"unscreened_plasma_energy_of_free_electrons_eV": 6.35, "least_unscreened_plasma_energy_over_polarisations_eV": 5.71, "polarisation_of_plasmon_and_onset": "across c", "lowest_plasmon_eV": 7.73, "interband_onset_eV": null, "reflectance_percent": {"450 nm": 75, "550 nm": 75, "633 nm": 80, "650 nm": 80}, "permittivity_at_633_nm": {"ε1": -19, "ε2": 12}, "interband_ε2": {"0.5 eV": 131, "0.75 eV": 57, "1 eV": 46, "1.25 eV": 29, "1.5 eV": 16, "2 eV": 11, "3 eV": 5.5, "5 eV": 2.0}, "plasmonic_quality_−ε1/ε2_at_633_nm": 1.6, "colour_CIELAB": {"L*": 90, "a*": 2, "b*": 0, "C*": 2}, "sunlight_absorbed_by_an_opaque_piece_percent": 20, "daylight_through_a_10_nm_film_percent": 28, "width_of_hyperbolic_range_eV": 0.0, "absorption_of_a_small_sphere_in_water_um2_per_um3": {"400 to 700 nm": 15, "700 to 1350 nm": 2.4}, "mean_interband_ε2_from_800_to_2500_nm": 49}, "ground_state": {"method": "r²SCAN", "program": "dft", "energy_above_hull_meV_per_atom": 24, "magnetic_order": "none"}, "notes_on_the_results": {"notes": ["The free electrons' plasma energy is 6.35 eV (6.6 across c and 5.7 along c). The plasmon is given for light polarised across c, where the crystal conducts best. With the transitions between bands, the lowest plasmon lies at 7.73 eV, where that polarisation's ε₁ rises through zero and ε₂, with the free electrons' part, is 0.84. By axis, the lowest plasmons are: 7.73 eV across c and 7.77 eV along c.", "Up to 8 eV, the mean ε₂ of the transitions between bands has a local peak of 136 at 0.4 eV. For light polarised across c, the ε₂ of the transitions between bands is already over 1 at 0.3 eV, the lowest energy that is looked at, so no onset is given. A clear window, in which it stays under 1 just above the plasmon, is looked for only where the plasmon lies under 5 eV.", "At 633 nm, depending on the polarisation, it reflects 81% across c and 76% along c, a contrast of 5 points.", "Between 0.5 and 5 eV, a small sphere of it in water absorbs with its most prominent peak at 4.65 eV, where its cross-section for each volume is 227 μm² per μm³ and ε is −3.1 + 1.9i. The sphere's plasmon needs ε₁ near −3.5 and a small ε₂."]}, "run_times": {"this_property": ["r²SCAN single point with independent-particle optics (7 atoms, 8×8×8 k-mesh, 109 bands, k·p interpolation between the k-points): 80 s on 4 vCPUs (Intel Xeon)."]}}